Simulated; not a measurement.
{"formula": "LaRhH2", "space_group": "P4/mmm", "property": "plasma frequency and Fermi velocity", "method": {"name": "r²SCAN", "program": "The DFT code and BoltzTraP2 26.3.1", "known_error": "In our tests on 28 metals, its plasma frequencies missed the measured ones by 13% in the median and were mostly too high, most of all in the magnets Fe and FeSn, at 1.7 and 2.6 times the measured."}, "notes": ["BoltzTraP2 interpolated the bands from 356 irreducible k-points. The sums over the Fermi surface are at 300 K, without spin–orbit coupling. The plasma frequency is Drude's, unscreened. All electrons are taken to have one mean free path λ, which isn't calculated. Correlations that make electrons heavier are left out."], "structure": {"cell": {"a": 3.706, "c": 3.824}, "sites": [["La", "1a", 0, 0, 0], ["Rh", "1d", 0.5, 0.5, 0.5], ["H", "2e", 0, 0.5, 0.5]], "relaxed_in": "r²SCAN", "starting_structure": "a calculated one, made by putting other elements into a structure from the Materials Project or the Crystallography Open Database and relaxing it with the learned potential PET-OMat"}, "values": {"plasma_frequency_eV": 5.54, "rms_fermi_velocity_1e5_m_per_s": 6.57, "resistivity_times_mean_free_path_1e-16_ohm_m2": 11.0, "lowest_plasma_frequency_eV": 4.02, "highest_plasma_frequency_eV": 6.16, "resistivity_times_mean_free_path_along_best_axis_1e-16_ohm_m2": 9.33, "resistivity_times_mean_free_path_along_worst_axis_1e-16_ohm_m2": 17.1}, "ground_state": {"method": "r²SCAN", "program": "dft", "energy_above_hull_meV_per_atom": 31, "magnetic_order": "none"}, "notes_on_the_results": {"notes": ["The plasma frequency is 6.16 eV in the ab plane and 4.02 along c, with a root mean square of 5.54. On their own k-mesh, these sums have 0.36 states per eV and atom at the Fermi level.", "The resistivity times λ is 9.33 × 10⁻¹⁶ Ω m² in the ab plane and 17.1 along c, with a harmonic mean of 11.0."]}, "run_times": {"this_property": ["r²SCAN single point with band energies, 3 runs (4 atoms, 810 k-points): from 3 s (bands at 135 k-points) to 5 s (bands at 320 k-points) on 4 vCPUs, summing to 13 s.", "BoltzTraP2, band interpolation and Boltzmann transport, 2 runs (4 atoms): 4 s (2 bands, 135 irreducible k-points) and 6 s (3 bands, 356 irreducible k-points) on 4 vCPUs (AMD EPYC).", "Together these used 92 vCPU-seconds."]}}